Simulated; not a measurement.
{"step": "SiH3SiHSiH3* → SiH3SiH* + SiH3*", "face": "CoSi(100)", "about": "Part of a network of reactions for the thermal atomic layer deposition of CoSi on itself. The slab was cut from the crystal at rev-vdW-DF2's lattice (a = 4.419 Å), and is 7.5 Å thick, with its lowest 50% of atoms held and Co and Si outermost. In rev-vdW-DF2 it had the lowest surface energy, by only 1 to 3%, of 29 endings of 6 low-index faces that aren't polar, each in its smallest cell, at chemical potentials midway between those of the film's equilibria with its two neighbouring solids. In rev-vdW-DF2's tests of this slab with Cl, CO and an adatom, a finer k-mesh than the energies' moved an energy of adsorption by up to 0.008 eV (0.5%), a wider cell (where the site was the same) by 0.005 eV (0.3%), and more held layers by 0.01 eV (0.7%), where the percentages are of those energies' mean size. The clean slab has no moment in rev-vdW-DF2, but r²SCAN+rVV10 has a magnetic state that is 20 meV an atom lower, which isn't used.", "method": "Plane-wave PAW DFT in our DFT code. rev-vdW-DF2 made the structures and vibrations, from starts that learned potentials proposed, and r²SCAN+rVV10, optB88-vdW and RPBE are single points on those structures. optB88-vdW is close kin to rev-vdW-DF2, so their agreement shows little, and RPBE has no dispersion, so it binds large fragments too weakly. A star marks what is adsorbed. Each fragment is alone in its cell on a clean face, where a film that grows is crowded and rough. Energies are electronic, with no zero-point energy unless they say so. The slab is Co48Si48, with its lowest 48 atoms held, in a cell of 1.17 nm² by 22.5 Å, with a dipole correction. Its k-mesh is 2×2 shifted for structures and 3×3 for energies, which are extrapolated from a Gaussian smearing of 0.2 eV. Each energy had a search for lower electronic states. rev-vdW-DF2's also tested for a magnet, and the other methods have spin only where it found one. Wavenumbers are with the slab held still, so by the reduced mass the stretch of a bond to one of its atoms is too low, by up to about half where that atom is much the lighter. Reactants and products are each at their lowest found, and apart, from runs that aren't among those timed here. Atoms count as bonded within 1.22 times the sum of their covalent radii plus 0.1 Å, and hollows of different stacking aren't told apart.", "search": "The learned potential PET-MAD began 18 scans and 40 guesses with the bonds half made, and refined the lowest, which it also tried at 24 other places. Another learned potential climbed from 32 copies of the lowest tops. DFT tried 1 of the lowest paths, and a lower one may exist. Moves between sites and conformers are taken to be faster than the step. One calculator jumped between all these structures, which is the likely cause of any warning on its trajectory's energy.", "known_errors": ["Against 15 barriers of small molecules on Ru, Rh, Ir and NiAl, derived from measurements (three are those of functionals that match molecular beams, one of them RPBE), the mean absolute error was 0.41 eV (46% of the mean size) in rev-vdW-DF2, 0.50 (55%) in r²SCAN+rVV10, 0.35 (39%) in optB88-vdW and 0.16 (18%) in RPBE. On average rev-vdW-DF2 put the 7 from the gas 0.56 eV (77%) too low, the 5 splittings on the surface 0.29 eV (31%) too low and the 3 recombinations 0.28 eV (22%) too high. In rev-vdW-DF2, 29 differences between them of over 0.2 eV (0.87 on average) were 58% off, and 86% had the right sign. So rev-vdW-DF2 missed our pass mark (0.2 eV and 25%, with differences under 50% off and 85% right in sign). RPBE met it. Trends between faces are barely tested. No measured case had a halogen, a precursor or a large ligand, or was on Mo or a silicide.", "A random 162 steps were searched again on PET-MAD alone, about three times as hard and from another seed. In rev-vdW-DF2 its top was over 0.1 eV lower (about 14% of a typical barrier) in 24, and that much higher in 11. Only 10 of the lower ones were converged saddles that lead to the products, and those were at most 0.5 eV lower.", "As a test of the program alone, VASP made r²SCAN+rVV10 single points on the same structures for 1099 steps of smaller fragments without spin. Its barriers differed from our DFT code's by a mean 0.004 eV (0.6% of their mean size), and by at most 0.03."], "outcome": "The top is a saddle that was converged on DFT's forces, with a negative curvature along its mode. DFT relaxations from its two sides gave the structures before and after it. Those could stop at 0.05 eV/Å, so either may be a shelf and no true minimum.", "top_above_the_reactants_eV": {"rev-vdW-DF2": 0.96, "r²SCAN+rVV10": 1.0, "optB88-vdW": 0.96, "RPBE": 0.99, "range": "0.04 eV, 4% of their mean size (0.04 eV without RPBE)"}, "reaction_energy_eV": {"rev-vdW-DF2": 0.38, "r²SCAN+rVV10": 0.37, "optB88-vdW": 0.41, "RPBE": 0.4, "range": "0.04 eV, 10% of their mean size (0.04 eV without RPBE)", "signs": "agree"}, "rates": {"about": "By transition-state theory, at kT/h over the highest in free energy of the top and the two sides, with no tunnelling, diffusion or count of equivalent paths. Where two fragments meet, a constant is per site, and is to be multiplied by both coverages. The adsorbate's atoms vibrate harmonically on a rigid slab, with imaginary modes and those under 50 cm⁻¹ raised to that, which understates the entropy of what is loosely bound.", "°C": [200, 300, 400], "forward": {"rev-vdW-DF2_zero_point_change_to_the_top_eV": -0.02, "rev-vdW-DF2_prefactor_over_the_top_at_300_°C_per_s": "6.2e+12", "log10_rate_constant_per_s": {"rev-vdW-DF2": [2.8, 4.6, 5.8], "r²SCAN+rVV10": [2.3, 4.2, 5.5], "optB88-vdW": [2.7, 4.5, 5.8], "RPBE": [2.5, 4.3, 5.6], "range": [0.5, 0.4, 0.3], "range_without_RPBE": [0.5, 0.4, 0.3]}}, "backward": {"rev-vdW-DF2_zero_point_change_to_the_top_eV": -0.06, "rev-vdW-DF2_prefactor_over_the_top_at_300_°C_per_s": "8.1e+12", "log10_rate_constant_per_s": {"rev-vdW-DF2": [7.3, 8.3, 9.1], "r²SCAN+rVV10": [6.7, 7.8, 8.6], "optB88-vdW": [7.5, 8.5, 9.2], "RPBE": [7.1, 8.2, 8.9], "range": [0.8, 0.7, 0.6], "range_without_RPBE": [0.8, 0.7, 0.6]}}}, "in_rev-vdW-DF2": {"apart": {"SiH3SiHSiH3*": "Si to 1 Co and 1 Si; H to 1 Co (×3); Si to 2 Co and 3 Si; Si to 1 Co", "SiH3*": "Si to 2 Co and 2 Si; H to 1 Co", "SiH3SiH*": "Si to 2 Co and 3 Si; Si to 1 Co and 1 Si; H to 1 Co"}, "along_the_path": {"before": {"eV_against_the_top_on_the_structures_mesh": -0.93, "parting_Si1–Si5_Å": 2.43, "bonded": "Si to 1 Co and 1 Si; H to 1 Co (×3); Si to 2 Co and 3 Si; Si to 1 Co"}, "top": {"eV_against_the_top_on_the_structures_mesh": 0.0, "parting_Si1–Si5_Å": 3.68, "bonded": "Si to 1 Co and 1 Si; H to 1 Co (×3); Si to 2 Co and 3 Si; Si to 1 Co"}, "after": {"eV_against_the_top_on_the_structures_mesh": -0.5, "parting_Si1–Si5_Å": 4.36, "bonded": "Si to 2 Co and 2 Si; H to 1 Co (×3); Si to 2 Co and 3 Si; Si to 1 Co"}}, "at_the_top": {"bonds_to_the_slab_Å": {"Si1–Co(s)": [2.26], "Si1–Si(s)": [2.43], "H3–Co(s)": [1.6], "Si5–Co(s)": [2.3, 2.33], "Si5–Si(s)": [2.6, 2.64, 2.83], "H6–Co(s)": [1.59], "Si7–Co(s)": [2.33], "H8–Co(s)": [1.55]}, "own_bonds_Å": {"Si1–H2": 1.5, "Si1–H3": 1.68, "Si1–H4": 1.5, "Si5–H6": 1.8, "Si5–Si7": 2.37, "Si7–H8": 1.79, "Si7–H9": 1.5, "Si7–H10": 1.5}, "bader_charge_e": 0.14, "bader_charges_e": {"Si1": 1.82, "Si5": 0.37, "Si7": 1.69}, "work_function_eV": {"clean": 4.79, "with_it": 4.67}, "d_band_centre_of_the_bonded_atoms_when_clean_eV": -1.12, "largest_move_of_a_slab_atom_Å": 0.18, "wavenumbers_cm-1": "140i 84 124 153 182 206 261 304 331 374 379 429 437 497 567 591 621 633 650 781 900 949 1119 1580 1585 1706 2092 2102 2107 2120", "structure_Å": "Si1 0.00 0.00 1.79; H2 -0.43 -0.75 3.01; H3 -1.26 1.10 1.60; H4 1.22 0.76 2.21; Si5 -2.38 -2.77 1.29; H6 -4.08 -2.27 1.60; Si7 -1.56 -4.78 2.25; H8 -1.12 -6.34 1.49; H9 -2.52 -5.40 3.22; H10 -0.29 -4.50 2.99; Si(s) -0.35 -1.64 0.03; Co(s) -1.29 0.68 0.06; Co(s) -1.89 -3.19 -0.95; Si(s) -2.92 -0.83 -0.70; Si(s) -3.47 -4.70 -0.06; Co(s) -4.29 -2.51 0.05; Co(s) -1.30 -5.66 0.11"}}, "run_times": ["a search for a fragment's poses with the learned potential PET-MAD (106 atoms): 774 s on 16 vCPUs (AMD EPYC).", "a search for a step's saddles with the learned potential PET-MAD (106 atoms): 1,915 s on 16 vCPUs (AMD EPYC).", "rev-vdW-DF2 search for a saddle and its ends in our DFT code, with the learned potential PET-MAD choosing the steps (106 atoms): 517 s on 16 vCPUs (AMD EPYC).", "rev-vdW-DF2 relaxation of a slab in our DFT code (96 atoms): 26 s on 16 vCPUs (AMD EPYC).", "rev-vdW-DF2 single point on a slab in our DFT code, with a search for lower electronic states, 3 runs (96 to 106 atoms): 20 to 629 s each on 16 vCPUs (AMD EPYC).", "r²SCAN+rVV10 single point on a slab in our DFT code, with a search for lower electronic states, 2 runs (96 to 106 atoms): 140 to 172 s each on 16 vCPUs (AMD EPYC).", "optB88-vdW single point on a slab in our DFT code, with a search for lower electronic states, 2 runs (96 to 106 atoms): 38 to 67 s each on 16 vCPUs (AMD EPYC).", "RPBE single point on a slab in our DFT code, with a search for lower electronic states, 2 runs (96 to 106 atoms): 33 to 52 s each on 16 vCPUs (AMD EPYC).", "searches for saddles and their ends with a learned potential, and not DFT (106 atoms): 23 s on one shared H100.", "rev-vdW-DF2 force constants of an adsorbate by finite differences in our DFT code, 2 runs (106 atoms): 480 to 523 s each on 16 vCPUs (AMD EPYC)."]}